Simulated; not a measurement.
{"formula": "RbMgMnTe3", "space_group": "P2_1/m", "property": "effective masses", "method": {"name": "r²SCAN+rVV10 without spin–orbit coupling or phonons, as the bare bands' conductivity masses, averaged over each edge's carriers at 300 K", "program": "The DFT code and BoltzTraP2 26.3.1", "known_error": "We have no test on magnets, whose masses depend strongly on the functional."}, "notes": ["A carrier's mass is the harmonic mean over directions.", "The distance to the next band is the least at one k-point, among the states within 0.1 eV of the edge.", "Spin–orbit coupling on its heavy atoms can change the masses markedly.", "The moments are held in their order, which a real crystal may have lost at 300 K. Another order, even of nearly the same energy, can halve or double a heavy mass.", "The remaining notes are on the crystal's structure and ground state.", "Without a U, the gap in r²SCAN+rVV10 of a compound with moments on an open d shell can be several times too narrow.", "With spin–orbit coupling a gap in r²SCAN+rVV10 is usually too narrow, so it needn't be nearer the real one than the gap without.", "r²SCAN+rVV10 can choose the wrong magnetic order, or give one to a crystal that really has none."], "caution": "Some of these results are doubtful; see the notes after them.", "values": {"electron_mass_mₑ": 1.1, "electron_masses_by_direction_mₑ": {"along b": 0.45, "along a": 2.7, "normal to the ab plane": 16}, "electron_density_of_states_mass_mₑ": 2.9, "effective_density_of_conduction_states_at_300_K_per_cm3": 1.3e+20, "distance_to_the_next_conduction_band_of_its_spin_eV": 0.02, "hole_mass_mₑ": 0.86, "hole_masses_by_direction_mₑ": {"at 9° from a": 0.42, "along b": 1.3, "at 9° from the normal to the ab plane": 3.3}, "hole_density_of_states_mass_mₑ": 1.2, "effective_density_of_valence_states_at_300_K_per_cm3": 3.2e+19, "distance_to_the_next_valence_band_of_its_spin_eV": 0.07}, "structure": {"cell": {"a": 8.269, "b": 4.158, "c": 12.319, "beta": 107.17}, "sites": [["Rb", "2e", 0.0204, 0.25, 0.3047], ["Mg", "2e", 0.5064, 0.25, 0.6114], ["Mn", "2e", 0.465, 0.25, 0.1154], ["Te", "2e", 0.3158, 0.25, 0.8776], ["Te", "2e", 0.7218, 0.25, 0.8364], ["Te", "2e", 0.7158, 0.25, 0.4646]], "relaxed_in": "r²SCAN+rVV10", "starting_structure": "a calculated one from the Alexandria database"}, "ground_state": {"method": "r²SCAN+rVV10", "program": "dft", "energy_above_hull_meV_per_atom": 72, "magnetic_order": "antiferromagnetic"}, "notes_on_the_results": {"notes": ["The real crystal may be a metal, without these band edges.", "The magnetic cell is twice as large as the crystal's primitive cell. That folds the bands, so the next band can be the same one, brought from another wavevector.", "The remaining notes are on the crystal's structure and ground state.", "The ground state's band edges weren't searched for again with spin–orbit coupling, so its gap with that may be too wide."]}, "run_times": {"this_property": ["r²SCAN+rVV10 single point with band energies, 7 runs (24 atoms, 60 k-points, spin-polarised): from 25 s (bands at 1 k-point) to 5.4 min (bands at 320 k-points) on 16 vCPUs, summing to 16 min.", "BoltzTraP2, band interpolation and Boltzmann transport (24 atoms, 14 bands, 451 irreducible k-points): 11 s on 4 vCPUs (AMD EPYC).", "Together these used 4.3 vCPU-hours."]}}